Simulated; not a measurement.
{"formula": "PdS2O6F2", "space_group": "P-3", "property": "relaxed structure and formation energy", "method": {"name": "r²SCAN+rVV10", "program": "dft", "known_error": "On layered crystals in our tests, it missed measured formation enthalpies by 0.08 eV per atom and volumes by 1.9% on average. Its competing phases and elements may have used one too. Put on one zero, their energies agreed within 0.13 meV per atom in nine of ten, but about one magnetic run in fifty ended in another state."}, "notes": ["A learned potential took the relaxation's first steps, and DFT finished it. No distortion of lower symmetry was looked for, except any that an order of spins or orbitals brings, so the crystal may be unstable against one.", "The hull is built from a list of measured and predicted phases of these elements, in the same method. Most of those were relaxed by a learned potential and then loosely by DFT, which in a few left the potential's cell as it was.", "In our tests the cohesive energies of 22 transition metals missed by 0.4 eV per atom on average, and a compound carries its elements' errors in proportion.", "Our list of phases has no other structure of this formula, so none was compared.", "Without a U, the gap in r²SCAN+rVV10 of a compound with moments on an open d shell can be several times too narrow.", "r²SCAN+rVV10 can choose the wrong magnetic order, or give one to a crystal that really has none."], "caution": "Some of these results are doubtful; see the notes after them.", "values": {"formation_energy_eV_per_atom": -1.378, "energy_above_hull_meV_per_atom": 0, "cohesive_energy_eV_per_atom": 4.06, "band_gap_eV": 1.93, "gap_is_direct": false, "least_direct_gap_eV": 2.58, "density_g_per_cm3": 3.4, "volume_Å3_per_atom": 13.52, "magnetic_order": "ferromagnetic", "kind_of_order_is_decided_in_this_method": false, "net_moment_μB_per_formula_unit": 2.0, "dimensions_of_bonding": 2, "is_polar": false, "nearest_neighbours_Å": {"S–O": 1.45, "S–F": 1.56, "Pd–O": 2.21}, "neighbours": {"Pd": "6 O at 2.21 Å [PdO₆ octahedron]", "S": "3 O at 1.45 Å and 1 F at 1.56 Å", "O": "1 S at 1.45 Å and 1 Pd at 2.21 Å (S–O–Pd 129°)", "F": "1 S at 1.56 Å"}, "lowest_mixture_of_other_formulas": [{"formula": "PdSO4", "space_group": "P4_2/m", "share_of_atoms": 0.545, "formation_energy_eV_per_atom": -1.098, "structure_is_from": "OQMD"}, {"formula": "SO2F2", "space_group": "P4_12_12", "share_of_atoms": 0.455, "formation_energy_eV_per_atom": -1.669, "structure_is_from": "the Materials Project"}], "energy_above_that_mixture_meV_per_atom": -20}, "structure": {"cell": {"a": 4.985, "c": 6.909}, "sites": [["Pd", "1a", 0, 0, 0], ["S", "2d", "1/3", "2/3", 0.238], ["O", "6g", 0.0536, 0.3806, 0.189], ["F", "2d", "1/3", "2/3", 0.4635]], "relaxed_in": "r²SCAN+rVV10", "before_relaxation": {"source": "a calculated one from the Alexandria database", "space_group": "P-3", "cell": {"a": 5.153, "c": 7.308}, "sites": [["Pd", "1a", 0, 0, 0], ["S", "2d", "1/3", "2/3", 0.2255], ["O", "6g", 0.0679, 0.3815, 0.1797], ["F", "2d", "1/3", "2/3", 0.4427]]}}, "notes_on_the_results": {"notes": ["Another state ties with parallel spins, which are shown by convention.", "Through its 6 O, Pd shares corners with 6 S. Through its 3 O and 1 F, S shares corners with 3 Pd.", "The strongest bonds, judged by their lengths, form layers, and the shortest contact between those is F–F at 2.92 Å.", "The formation energy is relative to fcc Pd (ferromagnetic in r²SCAN+rVV10, unlike the real metal; the moments lower that metal by about 10 meV per Pd atom), orthorhombic S₈, O₂ molecules and F₂ molecules.", "The magnetic order is undecided, since the lowest states are too close to rank with confidence.", "The band gap runs from the top of the valence bands at M in the majority spin to the bottom of the conduction bands at a point near k = (0.31, −0.09, 0.38) in the other. The least direct gap within one spin lies at a point near k = (0.37, −0.2, 0.34). Here k is in the reciprocal axes of the conventional cell."]}, "run_times": {"relaxation_and_ground_state": ["The learned potential PET-MAD, first guess at the structure, which DFT may not use (11 atoms): 15 s on 4 vCPUs (AMD EPYC).", "r²SCAN+rVV10 single point, 4 runs (11 atoms): from 6 s (72 k-points, light settings) to 14 s (144 k-points, spin-polarised, light settings) on 4 vCPUs (AMD EPYC), summing to 38 s.", "r²SCAN+rVV10 single point, 4 runs (36 k-points, spin-polarised, light settings): from 5 s (22 atoms) to 16 s (44 atoms) on 16 vCPUs (AMD EPYC), summing to 37 s.", "r²SCAN+rVV10 relaxation, 3 runs (spin-polarised): from 9 s (11 atoms, 288 k-points, 2 steps) to 12 s (22 atoms, 144 k-points, 2 steps) on 16 vCPUs (AMD EPYC), summing to 32 s.", "r²SCAN+rVV10 single point with band energies, 3 runs (11 atoms, 288 k-points, spin-polarised): from 7 s (bands at 52 k-points) to 11 s (bands at 90 k-points) on 16 vCPUs (AMD EPYC), summing to 28 s.", "Together these used 29 vCPU-minutes."]}}